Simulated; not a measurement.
{"formula": "Mg3Sb2", "space_group": "P-3m1", "property": "orbital make-up of the electronic states", "method": {"name": "r²SCAN+rVV10, with Löwdin's projections of the states", "program": "our DFT code", "known_error": "In our tests on 61 crystals, our DFT code and VASP agreed within 0.05 eV on a centre and 1 point on a share nine times in ten, but another choice of orbitals often changes a share by 10 to 60% of itself, and typically moves a centre by 0.1 eV, or by 0.3 for an early metal's d and 0.7 for a metal's p."}, "notes": ["Our DFT code projects the states on free atoms' orbitals, made orthogonal by Löwdin's method, and our own script averages over energy, so counts and shares are approximate.", "A shell's centre is the mean energy of the middle 80% of its filled states, over all its element's atoms, and its marks are the means around their 10% and 90% points. Its count includes its share of the bonds, so a formally empty shell has one too.", "Energies are from the valence-band top, and states are counted down to −17 eV. A shell may have gaps between its marks, so its centre is a mean and needn't be a level. Weight in a distant band can pull a mark far out, and the centre too.", "The shares of the highest filled and the lowest empty state are means over any states that are degenerate with them. Those within 0.3 eV can differ, since a flatter band nearby can outweigh that state.", "These states are calculated without spin–orbit coupling, which would split Sb 5p.", "The remaining notes are on the crystal's structure and ground state.", "A real form can lie above another if it is made at high pressure or temperature. DFT can also misrank two forms, as r²SCAN puts rutile above anatase, and hcp Co above bcc.", "Without spin–orbit coupling, a narrow gap in r²SCAN+rVV10 of a compound of Sb, Te, Hg or Tl can be too wide as well as too narrow.", "With spin–orbit coupling a gap in r²SCAN+rVV10 is usually too narrow, so it needn't be nearer the real one than the gap without."], "caution": "Some of these results are doubtful; see the notes after them.", "values": {"filled_shells": {"Sb 5s": {"electrons_per_atom": 1.8, "centre_eV": -9.41, "lower_mark_eV": -10.1, "upper_mark_eV": -6.6}, "Sb 5p": {"electrons_per_atom": 4.9, "centre_eV": -2.48, "lower_mark_eV": -4.4, "upper_mark_eV": -1.0}}, "shares_within_0.3_eV_of_the_valence_band_top_percent": {"Sb 5p": 94, "Sb 5s": 1, "the rest": 5}, "shares_within_0.3_eV_of_the_conduction_band_bottom_percent": {"Sb 5p": 9, "Sb 5s": 4, "the rest": 87}, "shares_of_the_highest_filled_state_percent": {"Sb 5p": 95, "Sb 5s": 1, "the rest": 4}, "shares_of_the_lowest_empty_state_percent": {"Sb 5p": 7, "the rest": 93}}, "structure": {"cell": {"a": 4.554, "c": 7.216}, "sites": [["Mg", "1a", 0, 0, 0], ["Mg", "2d", "1/3", "2/3", 0.3666], ["Sb", "2d", "1/3", "2/3", 0.7721]], "relaxed_in": "r²SCAN+rVV10", "starting_structure": "a measured one from the Crystallography Open Database"}, "ground_state": {"method": "r²SCAN+rVV10", "program": "our DFT code", "energy_above_hull_meV_per_atom": 7, "magnetic_order": "none"}, "notes_on_the_results": {"notes": ["The rest of the states lies in shells that aren't named, such as most elements' outer s, or in no orbital, as between the atoms. At the conduction-band bottom it is so large that the named shells are a poor description. Most metals' empty p shells aren't projected on, so their neighbours' counts and shares take in part of that weight.", "The remaining notes are on the crystal's structure and ground state.", "The crystal lies 7 meV per atom above another structure of this formula, one from the Materials Project in space group Ia-3."]}, "run_times": {"this_property": ["Our DFT code, r²SCAN+rVV10 single point with density of states (5 atoms, 256 k-points, 1,568-point k-mesh for the density of states): 4 s on 16 vCPUs (AMD EPYC)."]}}